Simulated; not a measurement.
{"formula": "Ti6RhGa", "space_group": "Amm2", "property": "magnetic moments under pressure", "method": {"name": "r²SCAN, from cells of slightly less and more volume with the shape and atoms relaxed, at 0 K", "program": "dft", "known_error": "In our tests of r²SCAN on three strongly magnetic metals, the net moment's fall with pressure was within 12% of the measured one in two of them, but three times too small in YFe₂, and in 29 crystals whose d ln m/d ln V was 1 or more, another meta-GGA found no magnetic order in half, and typically differed by a factor of two in the rest."}, "notes": ["The remaining notes are on the crystal's structure and ground state.", "r²SCAN can give a metal moments that are too large, or that the real one lacks, and can choose the wrong order."], "structure": {"cell": {"a": 4.502, "b": 6.265, "c": 9.224}, "sites": [["Ti", "2a", 0, 0, 0], ["Ti", "2b", 0.5, 0, 0.2328], ["Ti", "4d", 0, 0.2403, 0.7357], ["Ti", "4e", 0.5, 0.2243, 0.5064], ["Rh", "2a", 0, 0, 0.4694], ["Ga", "2b", 0.5, 0, 0.7781]], "relaxed_in": "r²SCAN", "starting_structure": "a calculated one from the Alexandria database"}, "values": {"log_moment_slope_with_log_volume": 2.01, "hydrostatic_bulk_modulus_GPa": 128}, "ground_state": {"method": "r²SCAN", "program": "dft", "energy_above_hull_meV_per_atom": 78, "magnetic_order": "antiferromagnetic"}, "notes_on_the_results": {"notes": ["With 2% less and more volume (steps of 0.02 in ln V), and the shape and atoms relaxed, in the same magnetic order, the pressure changes by +2.67 and −2.46 GPa, which is a bulk modulus of 128 GPa. Each 1% of volume changes a by 0.24%, b by 0.34% and c by 0.42%.", "The integral of the spin density's size, which is 0.54 μB per atom, changes by −4.13% when squeezed and by +3.91% when stretched, so d ln m/d ln V is 2.01."]}, "run_times": {"this_property": ["r²SCAN relaxation in a fixed cell, 8 runs (16 atoms, 336 k-points, spin-polarised): from 67 s (2 steps) to 2.4 min (4 steps) on 16 vCPUs (Intel Xeon), summing to 13 min."]}}